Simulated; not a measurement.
{"material": "amorphous SiO₂/largely crystalline HfO₂ with an oxide layer of 75% V and 25% Dy", "family": "dipole layers between amorphous silica and largely crystalline hafnia", "design": {"dopant": "V", "codopant": "Dy", "share": 25}, "added_cations_1e14_per_cm2": {"Dy": 1.81, "V": 5.44}, "method": "Learned potentials made this structure. NEP89 quenched the two films, and PET-MAD relaxed them, and then, with every mass set to 25 u, melted the middle of the stack at 5000 K, held it at 3200 K for 4.5 ps, cooled it to 1400 K in 9 ps and then to 100 K, and relaxed it. r²SCAN in our DFT code at 500 eV (PAW, Γ point, dipole correction) then relaxed it for up to 12 steps, towards 0.12 eV/Å. Atoms tagged 0 stayed where the potentials put them, and those tagged 2 moved as one body. The undoped stacks' and crystalline oxides' values were calculated beforehand in our DFT code, with the same PAW files. A threshold shift is the vacuum step of a blank, which is the same stack with a layer of HfO₂, less this stack's. The learned potential is poor for open 4f shells, so it melted Y in place of Dy, and only the DFT relaxation tells the two apart. There Dy is trivalent, with its 4f electrons held in the core, so their levels are left out of the gap.", "check_against_measurements": "This method missed its check: for six elements, differences between mean shifts were 0.32 V off, where 0.25 was allowed and predicting no change gives 0.44. That supports a large change's direction, and not its size. The other quantities are unchecked. Measured with Dy alone, in other stacks: about −0.25 V from a 1 nm cap, of which an unknown share reached the interface (Van Elshocht et al., Journal of Vacuum Science and Technology B 27, 209, 2009). No measured shift was compared for V.", "limits": "There is no silicon channel, gate metal or fixed charge, and the layer was put at the interface by hand. The potentials have no explicit long-range electrostatics. PET-MAD's energies favour large dipoles more than r²SCAN's do, so it probably exaggerates differences between layers. The slab's free faces can set its gap. The melt's height is fixed by an assumed volume for each oxide, which the added thickness mostly repeats.", "note": "This is one small glass. Its step scatters from glass to glass by 0.6 to 1.2 V, depending on the layer, so only the mean of many is a prediction. A state's shares are as our DFT code divides it among the atoms, and another division would give other shares.", "caution": "Some of these results are doubtful; see the notes after them.", "zero_of_the_shifts": "The blank only adds HfO₂ to HfO₂, which should shift nothing, yet its vacuum step lies 0.26 ± 0.05 V from that of the stack with no layer, for an unknown cause. So the zero of these shifts is unsure by about that much, and those from the blank were mostly more negative than the measured ones. This layer's mean shift is negative from the blank and positive from the stack with no layer, so the calculation doesn't show which way it moves a threshold.", "threshold_shift_of_all_cells_V": {"mean": -0.246, "standard_error": 0.07, "cells": 124, "mean_from_the_stack_with_no_layer": 0.017}, "r2SCAN": {"vacuum_step_hafnia_less_silica_eV": -1.206, "slab_gap_eV": 2.114, "highest_filled_state_shares": {"Si": 0.0, "O": 0.95, "Hf": 0.04, "V": 0.0, "Dy": 0.0}, "lowest_empty_state_shares": {"Si": 0.01, "O": 0.28, "Hf": 0.01, "V": 0.7, "Dy": 0.0}, "threshold_shift_V": -0.886, "largest_force_left_eV_per_angstrom": 0.362, "dopants": {"Dy": {"effective_coordination_number": 4.91, "oxygen_bond_angstrom": 2.229, "share_of_its_oxygens_on_Si": 0.27, "share_of_its_oxygens_on_Hf": 0.36}, "V": {"effective_coordination_number": 3.84, "oxygen_bond_angstrom": 1.714, "share_of_its_oxygens_on_Si": 0.08, "share_of_its_oxygens_on_Hf": 0.71}}, "Si_O_Si_bridges": 44, "oxygens_on_one_Si": 8, "O_O_bonds": 0}, "structure_from_the_learned_potentials": {"cell_angstrom": [10.5, 10.5, 30.0], "elements": "Si O Si Si Si O O O O Si O O Si O O O O O Si O O Si O O Si Si O Si O Si O O O O Si O O Si O Si O O O Si Si O Si Si Si O Si O O O Si O O O O O O O O Si O O O O O Si O O O Hf Hf Hf Hf Hf Hf O Hf O Hf O O O O O Hf Hf O O O O Hf O O O Hf O O O O O Hf O O O O Hf Hf Hf Hf O O O O O O O O Hf O Hf O O O Hf O O O O Hf O O O O Hf O Hf O O Hf O V O O O O V Dy O V O O O O O V O O Dy V O O O O O V O", "tags": "11110110001110111110001100100110001001000111100100111100011001000011011112122121111121212221122221111212121121221211221111211221112211222222122211111111111111111111111111", "positions_angstrom": [[6.354, 1.601, 18.06], [10.003, 8.241, 13.209], [6.161, 7.717, 11.86], [2.34, 7.383, 9.654], [8.864, 7.868, 6.508], [10.258, 2.164, 11.986], [1.675, 6.236, 10.567], [5.533, 2.681, 6.846], [7.373, 4.471, 6.206], [2.384, 2.802, 9.061], [9.122, 10.316, 12.085], [9.313, 4.021, 10.496], [5.054, 4.984, 11.864], [10.433, 10.126, 8.737], [4.579, 10.198, 10.671], [8.772, 1.262, 9.935], [6.467, 7.914, 10.249], [3.271, 1.733, 9.871], [7.914, 7.491, 9.585], [9.747, 3.645, 5.557], [7.304, 3.575, 8.65], [9.928, 2.061, 5.937], [6.949, 0.058, 18.32], [9.028, 8.132, 10.597], [4.35, 5.27, 8.966], [6.373, 3.944, 7.356], [2.559, 8.648, 10.661], [0.784, 9.171, 7.724], [3.167, 4.187, 8.846], [1.988, 5.758, 12.109], [0.904, 4.521, 12.233], [6.188, 0.344, 5.827], [8.029, 0.079, 7.672], [1.421, 7.861, 8.41], [0.187, 3.514, 11.191], [2.064, 2.247, 7.598], [4.922, 0.519, 8.18], [6.122, 2.187, 11.984], [10.311, 8.581, 6.588], [8.949, 4.845, 6.338], [3.718, 6.763, 9.045], [1.971, 6.939, 13.161], [7.389, 8.406, 12.639], [8.518, 4.533, 9.199], [4.675, 0.965, 9.716], [1.906, 10.106, 7.041], [2.13, 1.106, 6.465], [8.968, 1.29, 11.545], [5.07, 1.144, 6.68], [5.334, 5.141, 7.697], [3.655, 9.311, 11.63], [4.711, 8.302, 12.291], [5.806, 1.891, 10.426], [7.873, 5.898, 9.714], [7.746, 10.481, 6.067], [3.649, 1.097, 5.881], [9.071, 6.394, 5.833], [5.208, 4.904, 10.266], [5.674, 3.635, 12.502], [9.815, 1.931, 7.566], [0.899, 1.515, 5.466], [5.262, 1.162, 12.964], [9.45, 4.824, 7.896], [9.256, 0.728, 8.505], [8.181, 7.773, 7.993], [7.981, 8.925, 5.627], [3.483, 5.074, 12.209], [7.684, 1.985, 12.263], [8.751, 1.072, 5.35], [8.925, 8.711, 12.153], [6.02, 6.178, 12.345], [1.096, 3.08, 9.943], [0.094, 5.202, 19.909], [7.027, 9.051, 24.221], [1.19, 3.562, 17.881], [8.777, 6.467, 23.122], [5.274, 1.216, 23.12], [3.594, 1.86, 20.037], [5.275, 6.465, 23.124], [4.845, 5.378, 18.26], [6.616, 4.057, 20.724], [5.038, 7.267, 16.457], [6.982, 0.217, 20.446], [5.517, 8.903, 20.659], [1.774, 10.346, 24.591], [8.663, 3.654, 21.11], [0.03, 5.059, 22.643], [1.317, 0.125, 15.772], [0.026, 9.054, 24.222], [1.775, 6.466, 23.127], [0.022, 10.308, 22.638], [1.085, 7.032, 16.018], [1.594, 1.415, 17.989], [3.524, 10.303, 22.636], [0.026, 3.802, 24.224], [7.027, 2.329, 22.832], [1.773, 2.652, 24.648], [4.678, 3.621, 20.438], [3.425, 5.287, 19.87], [8.841, 7.523, 16.414], [8.817, 0.931, 21.024], [8.777, 7.903, 24.649], [8.72, 6.733, 21.064], [5.275, 10.344, 24.593], [6.916, 7.46, 20.359], [0.027, 7.584, 22.832], [2.877, 8.878, 16.803], [10.071, 2.816, 19.026], [8.774, 10.345, 24.597], [3.381, 8.736, 20.505], [8.777, 1.216, 23.122], [3.526, 9.052, 24.22], [0.12, 7.197, 20.408], [1.775, 7.906, 24.65], [2.422, 3.491, 19.555], [6.991, 7.482, 18.35], [7.028, 10.302, 22.636], [3.525, 7.578, 22.835], [5.463, 6.076, 20.917], [3.528, 7.423, 19.073], [2.057, 6.56, 20.976], [3.085, 0.276, 17.234], [0.025, 2.336, 22.829], [8.631, 8.935, 17.95], [7.588, 4.918, 19.236], [7.026, 7.578, 22.833], [8.772, 5.094, 24.594], [3.051, 6.902, 17.042], [2.143, 5.438, 18.141], [9.787, 4.872, 17.434], [5.276, 2.652, 24.646], [3.522, 5.051, 22.64], [0.168, 0.293, 20.418], [10.077, 7.72, 18.636], [7.023, 5.052, 22.638], [3.525, 2.329, 22.833], [5.274, 5.093, 24.596], [3.524, 3.8, 24.224], [8.777, 2.653, 24.65], [1.773, 1.218, 23.118], [5.191, 1.081, 21.06], [5.276, 7.903, 24.647], [7.026, 3.8, 24.222], [1.775, 5.095, 24.603], [10.49, 0.623, 16.795], [8.176, 9.079, 20.049], [3.081, 2.534, 13.984], [3.151, 3.055, 16.766], [4.689, 1.506, 18.174], [2.776, 3.867, 15.37], [8.387, 3.704, 16.087], [6.874, 5.274, 16.35], [3.781, 1.0, 13.835], [6.872, 2.236, 19.511], [6.921, 2.322, 16.775], [1.799, 1.278, 20.978], [1.173, 4.092, 15.718], [10.056, 10.427, 18.519], [9.273, 4.205, 19.656], [9.426, 5.452, 14.965], [10.038, 2.203, 16.434], [1.22, 8.517, 14.335], [6.016, 6.262, 17.365], [1.188, 9.023, 20.569], [9.23, 10.12, 16.271], [3.307, 10.28, 19.292], [3.433, 5.412, 15.509], [4.121, 0.52, 15.372], [9.974, 6.275, 16.28], [2.925, 10.127, 12.901]]}, "structure_after_r2SCAN": {"cell_angstrom": [10.5, 10.5, 30.0], "elements": "Si O Si Si Si O O O O Si O O Si O O O O O Si O O Si O O Si Si O Si O Si O O O O Si O O Si O Si O O O Si Si O Si Si Si O Si O O O Si O O O O O O O O Si O O O O O Si O O O Hf Hf Hf Hf Hf Hf O Hf O Hf O O O O O Hf Hf O O O O Hf O O O Hf O O O O O Hf O O O O Hf Hf Hf Hf O O O O O O O O Hf O Hf O O O Hf O O O O Hf O O O O Hf O Hf O O Hf O V O O O O V Dy O V O O O O O V O O Dy V O O O O O V O", "tags": "11110110001110111110001100100110001001000111100100111100011001000011011112122121111121212221122221111212121121221211221111211221112211222222122211111111111111111111111111", "positions_angstrom": [[5.821, 0.719, 17.616], [9.72, 7.774, 12.957], [6.074, 7.638, 11.79], [2.303, 7.312, 9.63], [8.864, 7.868, 6.508], [10.24, 2.117, 12.027], [1.68, 6.16, 10.562], [5.533, 2.681, 6.846], [7.373, 4.471, 6.206], [2.384, 2.802, 9.061], [9.2, 10.223, 12.188], [9.322, 3.956, 10.482], [5.07, 4.912, 11.856], [10.433, 10.126, 8.737], [4.594, 10.081, 10.546], [8.786, 1.188, 9.981], [6.355, 7.775, 10.17], [3.32, 1.759, 9.873], [7.838, 7.467, 9.542], [9.747, 3.645, 5.557], [7.304, 3.575, 8.65], [9.928, 2.061, 5.937], [6.412, -0.837, 17.811], [8.878, 8.272, 10.472], [4.35, 5.27, 8.966], [6.373, 3.944, 7.356], [2.464, 8.613, 10.568], [0.784, 9.171, 7.724], [3.167, 4.187, 8.846], [1.999, 5.679, 12.115], [0.929, 4.431, 12.246], [6.188, 0.344, 5.827], [8.029, 0.079, 7.672], [1.421, 7.861, 8.41], [0.179, 3.45, 11.208], [2.064, 2.247, 7.598], [4.922, 0.519, 8.18], [6.124, 2.066, 12.006], [10.311, 8.581, 6.588], [8.949, 4.845, 6.338], [3.718, 6.763, 9.045], [1.92, 6.839, 13.178], [7.215, 8.501, 12.51], [8.532, 4.515, 9.206], [4.686, 0.93, 9.709], [1.906, 10.106, 7.041], [2.13, 1.106, 6.465], [8.993, 1.185, 11.597], [5.07, 1.144, 6.68], [5.334, 5.141, 7.697], [3.626, 9.207, 11.462], [4.587, 8.15, 12.168], [5.865, 1.771, 10.445], [7.932, 5.887, 9.745], [7.746, 10.481, 6.067], [3.649, 1.097, 5.881], [9.071, 6.394, 5.833], [5.219, 4.866, 10.253], [5.683, 3.536, 12.465], [9.815, 1.931, 7.566], [0.899, 1.515, 5.466], [5.291, 1.039, 13.0], [9.45, 4.824, 7.896], [9.256, 0.728, 8.505], [8.181, 7.773, 7.993], [7.981, 8.925, 5.627], [3.502, 5.019, 12.181], [7.686, 1.848, 12.364], [8.751, 1.072, 5.35], [8.787, 8.656, 12.065], [6.027, 6.116, 12.341], [1.106, 3.014, 9.973], [-0.439, 4.162, 19.196], [6.491, 8.001, 23.732], [0.642, 2.804, 17.676], [8.241, 5.417, 22.633], [4.738, 0.166, 22.63], [3.056, 0.952, 19.643], [4.738, 5.415, 22.634], [4.297, 4.607, 17.766], [6.07, 3.044, 20.288], [4.434, 6.481, 15.969], [6.46, -0.81, 19.935], [5.053, 7.921, 20.12], [1.237, 9.296, 24.101], [8.149, 2.705, 20.53], [-0.506, 4.009, 22.153], [0.972, -0.401, 15.339], [-0.51, 8.004, 23.732], [1.238, 5.416, 22.637], [-0.514, 9.258, 22.148], [0.503, 6.104, 15.73], [0.984, 0.604, 17.591], [2.987, 9.253, 22.146], [-0.51, 2.752, 23.734], [6.49, 1.279, 22.342], [1.237, 1.602, 24.158], [4.158, 2.674, 19.963], [2.94, 4.395, 19.5], [8.242, 6.586, 15.858], [8.287, -0.098, 20.545], [8.24, 6.853, 24.159], [8.232, 5.704, 20.545], [4.738, 9.294, 24.103], [6.427, 6.4, 19.785], [-0.51, 6.534, 22.342], [2.231, 8.101, 16.396], [9.318, 1.927, 18.321], [8.237, 9.295, 24.107], [2.956, 7.975, 20.068], [8.24, 0.166, 22.632], [2.99, 8.002, 23.731], [-0.368, 6.147, 19.899], [1.239, 6.856, 24.161], [1.863, 2.598, 19.275], [6.482, 6.544, 17.783], [6.491, 9.252, 22.147], [2.988, 6.528, 22.345], [4.902, 5.114, 20.467], [2.958, 6.573, 18.735], [1.441, 5.401, 20.537], [2.551, -0.486, 16.788], [-0.511, 1.286, 22.339], [8.194, 7.967, 17.422], [6.901, 4.076, 18.832], [6.49, 6.528, 22.343], [8.236, 4.044, 24.104], [2.494, 6.11, 16.702], [1.64, 4.614, 17.819], [8.922, 4.019, 16.883], [4.739, 1.602, 24.156], [2.985, 4.001, 22.151], [-0.363, -0.784, 19.969], [9.564, 6.768, 18.146], [6.487, 4.003, 22.148], [2.988, 1.279, 22.343], [4.737, 4.043, 24.106], [2.988, 2.75, 23.734], [8.241, 1.603, 24.16], [1.236, 0.168, 22.628], [4.644, 0.058, 20.576], [4.74, 6.853, 24.157], [6.489, 2.75, 23.732], [1.239, 4.045, 24.113], [10.039, -0.169, 16.388], [7.64, 8.06, 19.519], [2.802, 2.105, 13.744], [2.633, 2.33, 16.552], [4.158, 0.648, 17.792], [2.157, 3.103, 15.17], [7.755, 2.809, 15.387], [6.21, 4.375, 15.721], [3.728, 0.701, 13.688], [6.349, 1.291, 19.087], [6.343, 1.514, 16.357], [1.242, 0.247, 20.509], [0.514, 3.176, 15.556], [9.467, 9.577, 18.075], [8.603, 3.289, 19.035], [8.931, 4.54, 14.378], [9.224, 1.112, 15.78], [0.643, 7.958, 14.473], [5.441, 5.408, 16.776], [0.673, 7.968, 20.098], [9.214, 8.925, 15.801], [2.751, 9.43, 18.81], [2.764, 4.651, 15.19], [3.83, -0.063, 15.158], [9.374, 5.331, 15.755], [2.896, 10.112, 12.616]]}, "notes_on_the_results": {"known_limit": "Where our DFT code holds a lanthanide's 4f shell in the core, it uses pslibrary's PAW files with an added f projector. That projector was set by agreement with VASP, so a repeat in VASP isn't wholly independent. "}, "run_times": ["melt and quench of 2 cells with the learned potential PET-MAD, 64 runs (170 atoms): 2,067 to 5,485 s each on 4 vCPUs (AMD EPYC, Intel Xeon).", "r²SCAN relaxation in our DFT code, 127 runs (170 atoms): 118 to 1,572 s each on 16 vCPUs (AMD EPYC, Intel Xeon).", "HSE06 single point in our DFT code, 4 runs (170 atoms): 917 to 1,765 s each on 16 vCPUs (AMD EPYC, Intel Xeon)."]}